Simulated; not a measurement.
{"molecule": "TiCl(OH)", "what": "How chloro(hydroxo)titanium ionises, takes up an electron and breaks into ions, in the gas", "formula": "HClOTi", "ligands": {"OH": "hydroxo"}, "about": "Each species is calculated as one molecule in vacuum, in its lowest form found. Molecules are chosen to fill series, and some have never been made.", "series": ["The ions of MCl(OH), in the gas", "The ions of Ti(OH)X, in the gas", "The ions of TiClX, in the gas", "The ions of TiClₙ(OH), in the gas", "The ions of TiCl₂₋ₙ(OH)ₙ, in the gas", "The ions of TiCl(OH)ₙ, in the gas", "Ions by the loss of Cl from MCl(OH), in the gas", "Ions by the loss of X from Ti(OH)X, in the gas", "Ions by the loss of Cl from TiClX, in the gas", "Ions by the loss of Cl from TiClₙ(OH), in the gas", "Ions by the loss of Cl from TiCl(OH)ₙ, in the gas", "Ions by the loss of OH from MCl(OH), in the gas", "Ions by the loss of OH from Ti(OH)X, in the gas", "Ions by the loss of X from TiClX, in the gas", "Ions by the loss of OH from TiClₙ(OH), in the gas", "Ions by the loss of OH from TiCl(OH)ₙ, in the gas"], "method": {"program": "PySCF 2.15.1, with density fitting. Our own code converges most of its orbitals, by direct minimisation, moves the atoms, and does some of its sums in a faster order.", "structures": "Relaxed in ωB97X-D3(BJ) and def2-TZVP (def2-SVP on C and H past 12 atoms), with core potentials beyond Kr, and with diffuse s and p functions for an anion. Differences of its forces gave the harmonic vibrations. Hirshfeld's charges and spins rest on spherical, spin-restricted Hartree–Fock atoms in their ground configurations, with fractional fillings.", "search": "A neutral's shapes, conformers and spins were searched with the learned potential OrbMol-v2, and then with DFT. Each ion was relaxed in its likely spins, first in def2-SVP, from the neutral's structure, from forms that the potential proposed and, with up to 8 atoms, from stretched and bent ones. It's the lowest form that any start reached, even if its bonds changed. Other isomers weren't searched for, and may lie lower.", "energies": "Differences of single points on those structures, with all electrons and scalar relativity (X2C), in x2c-TZVPPall with diffuse s, p and d functions (on H, x2c-TZVPall with a diffuse s). Each electronic state is the lowest found in ωB97X-D3(BJ), and the other methods start from it. Open shells are unrestricted, and so is a singlet where that was found to lower it. The main method is ωB97M-V, whose VV10 term is added after convergence, and B2GP-PLYP is a double hybrid. Each species has the spin that is lowest in ωB97M-V, unless all three other functionals put another lower. PBE0, and r²SCAN more so, tend to spread a hole or an extra electron too widely, which makes such ions too stable. An anion counts only if it holds its electron, in ωB97M-V and at its own structure, since the energy of one that doesn't depends on the basis.", "CCSD(T)": "On BHandHLYP's determinant of the same state, in x2c-QZVPPall with diffuse s to f functions (on H, x2c-TZVPPall with diffuse s and p). The empty orbitals are cut to the natural ones with fillings over about 10⁻⁴, and MP2 adds the rest. The valence is correlated, with the outer core of groups 1 to 12 and the filled d shell of groups 13 and 14. It isn't extrapolated to a complete basis.", "shared_terms": "Every method's value includes the same spin–orbit shift, from two-component X2C with Boettger's screening, in a split-valence basis, with 30% exact and 70% non-collinear Slater exchange, whose spin part is scaled where a transition metal's spin would otherwise change. In tests that scaling itself lowered a state by up to 0.14 eV (2% of an ionisation energy), and which states had it isn't recorded. The shift can also miss much of a degenerate level's lowering, which matters most in small radicals of heavy metals. Adiabatic values and thresholds are for 0 K, with the same unscaled zero-point energies. Vertical ones have none. An affinity is positive where the anion lies below the neutral.", "neutrals_whose_search_was_refined_in_PBE0-D3(BJ)_in_dft": ["Ti(OH)", "TiCl", "OH"]}, "checks_against_measurements": ["On 24 measured vertical ionisation energies of transition metals' compounds (d⁰ and d¹⁰ halides and oxides, metallocenes and two carbonyls), ωB97M-V is off by a mean of 0.22 eV (2.3%), which passes the limit of 5% that was set beforehand, as do its trends. It had no case like this one, so this counts as unchecked.", "On 23 measured adiabatic ionisation energies of transition metals' compounds (small oxides, carbonyls, Cp compounds and three monofluorides), ωB97M-V is off by a mean of 0.22 eV (2.9%), which passes the limit of 5% that was set beforehand, as do its trends. It had no case like this one, so this counts as unchecked.", "On 36 measured adiabatic electron affinities of transition metals' compounds (mostly oxides and carbonyls, with only two halides), ωB97M-V is off by a mean of 0.20 eV (9.8%), which passes the limit of 12% that was set beforehand, as do its trends. It had no case like this one, so this counts as unchecked.", "On 14 measured vertical detachment energies (two thirds of them of metal halides' closed-shell anions), ωB97M-V is off by a mean of 0.13 eV (2.7%), but that is too few to judge. It gave no value for 1 more. Its mean signed error is -2.0%, and its largest is 0.22 eV. Its differences between related molecules are 17% off, and 5 of the 5 that are clearly not zero have the right sign. The other methods' mean errors are PBE0-D3(BJ) 11.1% on 14, r²SCAN-D4 15.0% on 14, B2GP-PLYP-D3(BJ) 5.4% on 14, CCSD(T) 1.2% on 14.", "On 16 measured thresholds of dissociative ionisation (of halomethanes, three hydrides and three carbonyls), ωB97M-V is off by a mean of 0.25 eV (2.1%), which passes the limit of 3% that was set beforehand, as do its trends. It had no case like this one, so this counts as unchecked.", "Vertical affinities and the other thresholds have no check of their own."], "check_of_the_search": "120 of these molecules, of up to 25 atoms, were drawn at random and calculated again from other starts, with twice the search. Of 63 main-group ones, 59 kept their ionisation energies and adiabatic affinity within 0.05 eV (about 0.5% of an ionisation energy), and in 1 a value changed by over 0.2 eV or only one search found the ion. Of 57 with a transition metal, 54 kept their ionisation energies and adiabatic affinity within 0.05 eV (about 0.5% of an ionisation energy), and in none a value changed by over 0.2 eV or only one search found the ion.", "check_in_a_second_code": "Psi4 1.11 repeated ωB97M-V's single points for 56 small molecules drawn at random, from its own first guess and with no search for the electronic state. Of 99 adiabatic ionisation energies and affinities, 88 agree within 0.02 eV (about 0.2% of an ionisation energy, or 1% of an affinity), and 9 differ by over 0.1 eV. In 8 of those Psi4's total energies are the higher, as they would be if it stopped in a higher state. The median difference is 0.3 meV. ", "doubts": ["Some of these results are doubtful; see the notes after them."], "ionisation": {"vertical_ionisation_energy": {"eV": {"ωB97M-V": 7.67, "PBE0-D3(BJ)": 7.69, "r²SCAN-D4": 7.64, "B2GP-PLYP-D3(BJ)": 7.68, "CCSD(T)": 7.71}, "agreement": "They agree on its sign, and span 0.07 eV (1% of ωB97M-V's).", "of_which_eV": {"spin–orbit": 0.0}}, "adiabatic_ionisation_energy": {"eV": {"ωB97M-V": 7.42, "PBE0-D3(BJ)": 7.41, "r²SCAN-D4": 7.35, "B2GP-PLYP-D3(BJ)": 7.44, "CCSD(T)": 7.47}, "agreement": "They agree on its sign, and span 0.12 eV (2% of ωB97M-V's).", "of_which_eV": {"zero-point": 0.01, "spin–orbit": 0.0}}, "the_ion's_relaxation_from_the_neutral's_structure_in_ωB97M-V_eV": -0.27, "the_orbital_that_is_emptied_in_ωB97M-V": {"percent_on": {"Ti 3d": 53, "Ti 4s": 42}, "rms_radius_Å": 1.5, "without_that_electron_it_is_a": "doublet"}}, "attachment": {"vertical_electron_affinity": {"eV": {"ωB97M-V": 0.86, "PBE0-D3(BJ)": 0.65, "r²SCAN-D4": 0.64, "B2GP-PLYP-D3(BJ)": 0.67, "CCSD(T)": 0.87}, "agreement": "They agree on its sign, and span 0.23 eV (27% of ωB97M-V's).", "of_which_eV": {"spin–orbit": 0.0}}, "adiabatic_electron_affinity": {"eV": {"ωB97M-V": 0.92, "PBE0-D3(BJ)": 0.67, "r²SCAN-D4": 0.69, "B2GP-PLYP-D3(BJ)": 0.7, "CCSD(T)": 0.9}, "agreement": "They agree on its sign, and span 0.25 eV (27% of ωB97M-V's).", "of_which_eV": {"zero-point": 0.03, "spin–orbit": 0.0}}, "anion's_vertical_detachment_energy": {"eV": {"ωB97M-V": 0.92, "PBE0-D3(BJ)": 0.7, "r²SCAN-D4": 0.71, "B2GP-PLYP-D3(BJ)": 0.72, "CCSD(T)": 0.93}, "agreement": "They agree on its sign, and span 0.23 eV (25% of ωB97M-V's).", "of_which_eV": {"spin–orbit": 0.0}}, "the_ion's_relaxation_from_the_neutral's_structure_in_ωB97M-V_eV": -0.03, "the_extra_electron's_orbital_in_the_relaxed_anion_in_ωB97M-V": {"percent_on": {"Ti 4s": 60, "Ti 3d": 35, "beyond the free atoms' filled and partly filled shells": 5}, "rms_radius_Å": 2.2, "without_that_electron_it_is_a": "triplet"}}, "breaking": {"a_threshold_is": "The least energy that an electron has to bring, for two parts at rest in their lowest forms. An ion can appear later than that, since no barrier or rate of breaking is calculated, and attachment happens only at the molecule's resonances, which aren't calculated either. A negative threshold means that the step gives out energy. To break a bond into neutrals or an ion pair, an electron usually has to excite the molecule first, which can take several eV more than the energy given. Only the breaks that are listed were calculated, and another, such as one within a ligand or the loss of H2 or HX, may need less.", "breaks": [{"parts": [{"species": "Ti(OH)", "name": "hydroxotitanium", "spins": {"Ti(OH)": "quartet", "Ti(OH)⁺": "triplet", "Ti(OH)⁻": "triplet"}, "in_ωB97M-V_eV": {"adiabatic ionisation energy": 6.35, "adiabatic electron affinity": 0.8}}, {"species": "Cl", "name": "chlorine atom", "spins": {"Cl": "doublet", "Cl⁺": "triplet", "Cl⁻": "singlet"}, "in_ωB97M-V_eV": {"adiabatic ionisation energy": 12.99, "adiabatic electron affinity": 3.59}}], "thresholds": [{"bond dissociation energy at 0 K": "TiCl(OH) → Ti(OH) + Cl", "eV": {"ωB97M-V": 5.2, "PBE0-D3(BJ)": 5.11, "r²SCAN-D4": 5.19, "B2GP-PLYP-D3(BJ)": 5.27, "CCSD(T)": 5.35}, "agreement": "They agree on its sign, and span 0.24 eV (5% of ωB97M-V's).", "of_which_eV": {"zero-point": -0.06, "spin–orbit": -0.04}}, {"dissociative ionisation": "e⁻ + TiCl(OH) → Ti(OH)⁺ + Cl + 2 e⁻", "eV": {"ωB97M-V": 11.54, "PBE0-D3(BJ)": 11.55, "r²SCAN-D4": 11.62, "B2GP-PLYP-D3(BJ)": 11.69, "CCSD(T)": 11.83}, "agreement": "They agree on its sign, and span 0.29 eV (3% of ωB97M-V's).", "of_which_eV": {"zero-point": -0.07, "spin–orbit": -0.04}, "dissociation_energy_of_TiCl(OH)⁺_into_these_in_ωB97M-V_eV": 4.12}, {"dissociative ionisation": "e⁻ + TiCl(OH) → Ti(OH) + Cl⁺ + 2 e⁻", "eV": {"ωB97M-V": 18.18, "PBE0-D3(BJ)": 18.08, "r²SCAN-D4": 18.21, "B2GP-PLYP-D3(BJ)": 18.15, "CCSD(T)": 18.25}, "agreement": "They agree on its sign, and span 0.17 eV (1% of ωB97M-V's).", "of_which_eV": {"zero-point": -0.06, "spin–orbit": -0.01}, "dissociation_energy_of_TiCl(OH)⁺_into_these_in_ωB97M-V_eV": 10.76}, {"dissociative attachment": "e⁻ + TiCl(OH) → Ti(OH)⁻ + Cl", "eV": {"ωB97M-V": 4.4, "PBE0-D3(BJ)": 4.47, "r²SCAN-D4": 4.6, "B2GP-PLYP-D3(BJ)": 4.52, "CCSD(T)": 4.44}, "agreement": "They agree on its sign, and span 0.20 eV (5% of ωB97M-V's).", "of_which_eV": {"zero-point": -0.07, "spin–orbit": -0.04}, "dissociation_energy_of_TiCl(OH)⁻_into_these_in_ωB97M-V_eV": 5.31}, {"dissociative attachment": "e⁻ + TiCl(OH) → Ti(OH) + Cl⁻", "eV": {"ωB97M-V": 1.61, "PBE0-D3(BJ)": 1.59, "r²SCAN-D4": 1.62, "B2GP-PLYP-D3(BJ)": 1.76, "CCSD(T)": 1.83}, "agreement": "They agree on its sign, and span 0.24 eV (15% of ωB97M-V's).", "of_which_eV": {"zero-point": -0.06, "spin–orbit": 0.0}, "dissociation_energy_of_TiCl(OH)⁻_into_these_in_ωB97M-V_eV": 2.53}, {"ion pair": "e⁻ + TiCl(OH) → Ti(OH)⁺ + Cl⁻ + e⁻", "eV": {"ωB97M-V": 7.96, "PBE0-D3(BJ)": 8.03, "r²SCAN-D4": 8.05, "B2GP-PLYP-D3(BJ)": 8.18, "CCSD(T)": 8.3}, "agreement": "They agree on its sign, and span 0.34 eV (4% of ωB97M-V's).", "of_which_eV": {"zero-point": -0.07, "spin–orbit": 0.0}}]}, {"parts": [{"species": "TiCl", "name": "titanium monochloride", "spins": {"TiCl": "quartet", "TiCl⁺": "triplet", "TiCl⁻": "triplet"}, "in_ωB97M-V_eV": {"adiabatic ionisation energy": 6.91, "adiabatic electron affinity": 1.16}}, {"species": "OH", "name": "hydroxyl radical", "spins": {"OH": "doublet", "OH⁺": "triplet", "OH⁻": "singlet"}, "in_ωB97M-V_eV": {"adiabatic ionisation energy": 12.98, "adiabatic electron affinity": 1.7}}], "thresholds": [{"bond dissociation energy at 0 K": "TiCl(OH) → TiCl + OH", "eV": {"ωB97M-V": 5.23, "PBE0-D3(BJ)": 5.11, "r²SCAN-D4": 5.17, "B2GP-PLYP-D3(BJ)": 5.34, "CCSD(T)": 5.49}, "agreement": "They agree on its sign, and span 0.38 eV (7% of ωB97M-V's).", "of_which_eV": {"zero-point": -0.12, "spin–orbit": 0.0}}, {"dissociative ionisation": "e⁻ + TiCl(OH) → TiCl⁺ + OH + 2 e⁻", "eV": {"ωB97M-V": 12.15, "PBE0-D3(BJ)": 12.17, "r²SCAN-D4": 12.35, "B2GP-PLYP-D3(BJ)": 12.3, "CCSD(T)": 12.49}, "agreement": "They agree on its sign, and span 0.34 eV (3% of ωB97M-V's).", "of_which_eV": {"zero-point": -0.11, "spin–orbit": 0.0}, "dissociation_energy_of_TiCl(OH)⁺_into_these_in_ωB97M-V_eV": 4.73}, {"dissociative ionisation": "e⁻ + TiCl(OH) → TiCl + OH⁺ + 2 e⁻", "eV": {"ωB97M-V": 18.21, "PBE0-D3(BJ)": 18.06, "r²SCAN-D4": 18.17, "B2GP-PLYP-D3(BJ)": 18.27, "CCSD(T)": 18.41}, "agreement": "They agree on its sign, and span 0.35 eV (2% of ωB97M-V's).", "of_which_eV": {"zero-point": -0.16, "spin–orbit": 0.0}, "dissociation_energy_of_TiCl(OH)⁺_into_these_in_ωB97M-V_eV": 10.79}, {"dissociative attachment": "e⁻ + TiCl(OH) → TiCl⁻ + OH", "eV": {"ωB97M-V": 4.07, "PBE0-D3(BJ)": 4.13, "r²SCAN-D4": 4.29, "B2GP-PLYP-D3(BJ)": 4.21, "CCSD(T)": 4.2}, "agreement": "They agree on its sign, and span 0.22 eV (5% of ωB97M-V's).", "of_which_eV": {"zero-point": -0.12, "spin–orbit": 0.0}, "dissociation_energy_of_TiCl(OH)⁻_into_these_in_ωB97M-V_eV": 4.99}, {"dissociative attachment": "e⁻ + TiCl(OH) → TiCl + OH⁻", "eV": {"ωB97M-V": 3.53, "PBE0-D3(BJ)": 3.53, "r²SCAN-D4": 3.56, "B2GP-PLYP-D3(BJ)": 3.61, "CCSD(T)": 3.71}, "agreement": "They agree on its sign, and span 0.18 eV (5% of ωB97M-V's).", "of_which_eV": {"zero-point": -0.11, "spin–orbit": 0.0}, "dissociation_energy_of_TiCl(OH)⁻_into_these_in_ωB97M-V_eV": 4.45}, {"ion pair": "e⁻ + TiCl(OH) → TiCl⁺ + OH⁻ + e⁻", "eV": {"ωB97M-V": 10.44, "PBE0-D3(BJ)": 10.59, "r²SCAN-D4": 10.74, "B2GP-PLYP-D3(BJ)": 10.57, "CCSD(T)": 10.71}, "agreement": "They agree on its sign, and span 0.30 eV (3% of ωB97M-V's).", "of_which_eV": {"zero-point": -0.11, "spin–orbit": 0.0}}]}], "notes": ["In ωB97M-V the lowest dissociative ionisation here is e⁻ + TiCl(OH) → Ti(OH)⁺ + Cl + 2 e⁻, at 11.54 eV. It's the lowest in the other methods too.", "In ωB97M-V the lowest dissociative attachment here is e⁻ + TiCl(OH) → Ti(OH) + Cl⁻, at 1.61 eV. It's the lowest in the other methods too."]}, "structures": [{"species": "TiCl(OH)", "spin": "triplet", "⟨S²⟩_in_ωB97M-V": 2.0, "spins_relaxed": ["singlet", "triplet"], "electronic_energies_of_other_low_spins_over_this_one_eV": {"singlet": {"ωB97M-V": 0.33, "PBE0-D3(BJ)": 0.42, "r²SCAN-D4": 0.45, "B2GP-PLYP-D3(BJ)": 0.43, "note": "This is a mixture of spins (⟨S²⟩ is 1.00 in ωB97M-V), so the pure singlet's gap may differ much. It's probably about twice as large."}}, "starts_relaxed": {"by the learned potential": 50, "by DFT": 10}, "in_ωB97X-D3(BJ)": {"parts": [{"part": "Ti", "count": 1, "Hirshfeld_charge_e": 0.51, "Hirshfeld_spin": 1.97}, {"part": "Cl", "count": 1, "distances_Å": {"Ti–Cl": 2.267}, "Hirshfeld_charge_e": -0.29, "Hirshfeld_spin": 0.02}, {"part": "OH", "count": 1, "distances_Å": {"Ti–O": 1.813}, "Hirshfeld_charge_e": -0.22, "Hirshfeld_spin": 0.02}], "angles_degrees": {"Cl–Ti–O": [172]}, "zero_point_energy_eV": 0.374, "harmonic_wavenumbers_cm⁻¹": "20 388 446 454 739 3983", "atoms_Å": "Ti 0.000 0.000 0.000; Cl 1.821 -1.017 -0.888; O -1.443 0.636 0.896; H -2.188 0.903 1.428"}}, {"species": "TiCl(OH)⁺", "spin": "doublet", "⟨S²⟩_in_ωB97M-V": 0.75, "starts_relaxed": {"by the learned potential": 22, "by DFT": 5}, "in_ωB97X-D3(BJ)": {"parts": [{"part": "Ti", "count": 1, "Hirshfeld_charge_e": 1.08, "Hirshfeld_spin": 1.01}, {"part": "Cl", "count": 1, "distances_Å": {"Ti–Cl": 2.151}, "Hirshfeld_charge_e": -0.05, "Hirshfeld_spin": 0.0}, {"part": "OH", "count": 1, "distances_Å": {"Ti–O": 1.727}, "Hirshfeld_charge_e": -0.03, "Hirshfeld_spin": -0.01}], "angles_degrees": {"Cl–Ti–O": [133]}, "zero_point_energy_eV": 0.389, "harmonic_wavenumbers_cm⁻¹": "98 432 479 514 897 3846", "atoms_Å": "Ti 0.000 0.000 0.000; Cl -0.052 -2.070 0.583; O -1.236 1.152 -0.356; H -2.088 1.583 -0.499"}}, {"species": "TiCl(OH)⁻", "spin": "doublet", "⟨S²⟩_in_ωB97M-V": 0.77, "spins_relaxed": ["doublet", "quartet"], "electronic_energies_of_other_low_spins_over_this_one_eV": {"quartet": {"ωB97M-V": 0.38, "PBE0-D3(BJ)": 0.04, "r²SCAN-D4": 0.04, "B2GP-PLYP-D3(BJ)": 0.27}}, "starts_relaxed": {"by the learned potential": 36, "by DFT": 10}, "in_ωB97X-D3(BJ)": {"parts": [{"part": "Ti", "count": 1, "Hirshfeld_charge_e": -0.27, "Hirshfeld_spin": 1.01}, {"part": "Cl", "count": 1, "distances_Å": {"Ti–Cl": 2.323}, "Hirshfeld_charge_e": -0.41, "Hirshfeld_spin": -0.01}, {"part": "OH", "count": 1, "distances_Å": {"Ti–O": 1.84}, "Hirshfeld_charge_e": -0.32, "Hirshfeld_spin": -0.01}], "angles_degrees": {"Cl–Ti–O": [179]}, "zero_point_energy_eV": 0.349, "harmonic_wavenumbers_cm⁻¹": "48 260 287 330 657 4042", "atoms_Å": "Ti 0.000 0.000 0.000; Cl 1.844 -0.927 -1.066; O -1.466 0.701 0.863; H -2.227 1.031 1.326"}}], "notes_on_the_results": {"doubts": ["In the reference determinant of B2GP-PLYP-D3(BJ), TiCl(OH)⁻ is a mixture of spins (⟨S²⟩ is 1.08, against 0.75 for a pure doublet), which makes B2GP-PLYP-D3(BJ) less sure.", "The doublet of Ti(OH) lies too close to its quartet to be sure of its spin.", "In PBE0-D3(BJ) and r²SCAN-D4, Ti(OH)⁺ slid away from the electronic state that it started in.", "In the reference determinant of B2GP-PLYP-D3(BJ), TiCl(OH)⁻ at the neutral's structure is a mixture of spins (⟨S²⟩ is 1.09, against 0.75 for a pure doublet), which makes B2GP-PLYP-D3(BJ) less sure."]}, "run_times": ["search over shapes, conformers and spins, with the learned potential OrbMol-v2 (4 atoms): 28 s on 4 vCPUs (AMD EPYC).", "ωB97X-D3(BJ) relaxations of a neutral species, with its vibrations, and its single points in four functionals and with spin–orbit coupling, and its ions at that structure, its Hartree–Fock orbitals and its dipole in small fields, in PySCF, 5 runs (1 to 4 atoms): 20 to 502 s each on 4 vCPUs (AMD EPYC).", "CCSD(T) in a quadruple-zeta basis, in PySCF, 3 runs (4 atoms): 77 to 580 s each on 8 vCPUs (AMD EPYC).", "search over the ions' shapes, conformers and spins, with the learned potential OrbMol-v2, 2 runs (3 to 4 atoms): 22 to 28 s each on 4 vCPUs (AMD EPYC).", "ωB97X-D3(BJ) relaxations of a cation, with its vibrations, and its single points in four functionals and with spin–orbit coupling, in PySCF, 5 runs (1 to 4 atoms): 14 to 233 s each on 4 vCPUs (AMD EPYC).", "ωB97X-D3(BJ) relaxations of an anion, with its vibrations, and its single points in four functionals and with spin–orbit coupling, in PySCF, 5 runs (1 to 4 atoms): 13 to 615 s each on 4 vCPUs (AMD EPYC).", "CCSD(T) in a quadruple-zeta basis, in PySCF, 12 runs (1 to 3 atoms): 6 to 219 s each on 4 vCPUs (AMD EPYC, Intel Xeon)."]}